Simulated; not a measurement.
{"formula": "Ba2MoO5", "space_group": "P1", "property": "electric field gradients and quadrupole couplings", "method": {"name": "r²SCAN", "program": "dft", "known_error": "In our tests on 74 crystals, 83 quadrupole couplings of various elements lay typically 10% from the measured ones, and within 25% four times in five, though small ones can be far off."}, "notes": ["The gradients are for atoms at rest. Vzz is the tensor's principal value of largest size. A coupling is the size of eQVzz/h, for the isotope's tabulated quadrupole moment Q (Stone, IAEA, INDC(NDS)-0833, 2021). A site's number counts its element's sites in the structure's order.", "The remaining notes are on the crystal's structure and ground state.", "The gap in r²SCAN is typically 20 to 30% too narrow, by our tests."], "caution": "Some of these results are doubtful; see the notes after them.", "values": {"sites": {"Ba1": {"Vzz_1e21_V_per_m2": 12.2, "asymmetry": 0.81, "isotope": "137Ba", "quadrupole_coupling_size_MHz": 69.5, "highest_NQR_line_MHz": 38.4}, "Ba2": {"Vzz_1e21_V_per_m2": 11.1, "asymmetry": 0.47, "isotope": "137Ba", "quadrupole_coupling_size_MHz": 63.1, "highest_NQR_line_MHz": 32.7}, "Ba3": {"Vzz_1e21_V_per_m2": 11.0, "asymmetry": 0.44, "isotope": "137Ba", "quadrupole_coupling_size_MHz": 63.0, "highest_NQR_line_MHz": 32.5}, "Ba4": {"Vzz_1e21_V_per_m2": 12.2, "asymmetry": 0.84, "isotope": "137Ba", "quadrupole_coupling_size_MHz": 69.8, "highest_NQR_line_MHz": 38.8}, "Ba5": {"Vzz_1e21_V_per_m2": 12.4, "asymmetry": 0.79, "isotope": "137Ba", "quadrupole_coupling_size_MHz": 70.5, "highest_NQR_line_MHz": 38.8}, "Ba6": {"Vzz_1e21_V_per_m2": 11.3, "asymmetry": 0.41, "isotope": "137Ba", "quadrupole_coupling_size_MHz": 64.6, "highest_NQR_line_MHz": 33.2}, "Ba7": {"Vzz_1e21_V_per_m2": 11.1, "asymmetry": 0.44, "isotope": "137Ba", "quadrupole_coupling_size_MHz": 63.6, "highest_NQR_line_MHz": 32.8}, "Ba8": {"Vzz_1e21_V_per_m2": 12.4, "asymmetry": 0.83, "isotope": "137Ba", "quadrupole_coupling_size_MHz": 70.6, "highest_NQR_line_MHz": 39.1}, "Mo1": {"Vzz_1e21_V_per_m2": 10.7, "asymmetry": 0.56, "isotope": "95Mo", "quadrupole_coupling_size_MHz": 5.68, "highest_NQR_line_MHz": 1.61}, "Mo2": {"Vzz_1e21_V_per_m2": 10.6, "asymmetry": 0.57, "isotope": "95Mo", "quadrupole_coupling_size_MHz": 5.66, "highest_NQR_line_MHz": 1.61}, "Mo3": {"Vzz_1e21_V_per_m2": 10.8, "asymmetry": 0.57, "isotope": "95Mo", "quadrupole_coupling_size_MHz": 5.74, "highest_NQR_line_MHz": 1.63}, "Mo4": {"Vzz_1e21_V_per_m2": 10.8, "asymmetry": 0.57, "isotope": "95Mo", "quadrupole_coupling_size_MHz": 5.75, "highest_NQR_line_MHz": 1.63}, "O1": {"Vzz_1e21_V_per_m2": 1.88, "asymmetry": 0.51, "Vzz_axis": "towards a neighbouring Mo", "isotope": "17O", "quadrupole_coupling_size_MHz": 1.16, "highest_NQR_line_MHz": 0.334}, "O2": {"Vzz_1e21_V_per_m2": 2.37, "asymmetry": 0.54, "Vzz_axis": "towards a neighbouring Mo", "isotope": "17O", "quadrupole_coupling_size_MHz": 1.47, "highest_NQR_line_MHz": 0.419}, "O3": {"Vzz_1e21_V_per_m2": -1.67, "asymmetry": 0.33, "Vzz_axis": "at 13° to its shortest bond (to Ba)", "isotope": "17O", "quadrupole_coupling_size_MHz": 1.04, "highest_NQR_line_MHz": 0.304}, "O4": {"Vzz_1e21_V_per_m2": 1.84, "asymmetry": 0.62, "Vzz_axis": "towards a neighbouring Mo", "isotope": "17O", "quadrupole_coupling_size_MHz": 1.14, "highest_NQR_line_MHz": 0.32}, "O5": {"Vzz_1e21_V_per_m2": 1.86, "asymmetry": 0.69, "Vzz_axis": "towards a neighbouring Mo", "isotope": "17O", "quadrupole_coupling_size_MHz": 1.15, "highest_NQR_line_MHz": 0.32}, "O6": {"Vzz_1e21_V_per_m2": -1.68, "asymmetry": 0.17, "Vzz_axis": "at 13° to its shortest bond (to Ba)", "isotope": "17O", "quadrupole_coupling_size_MHz": 1.04, "highest_NQR_line_MHz": 0.309}, "O7": {"Vzz_1e21_V_per_m2": -1.61, "asymmetry": 0.59, "Vzz_axis": "at 87° to its shortest bond (to Mo)", "isotope": "17O", "quadrupole_coupling_size_MHz": 0.997, "highest_NQR_line_MHz": 0.282}, "O8": {"Vzz_1e21_V_per_m2": 2.37, "asymmetry": 0.54, "Vzz_axis": "towards a neighbouring Mo", "isotope": "17O", "quadrupole_coupling_size_MHz": 1.47, "highest_NQR_line_MHz": 0.419}, "O9": {"Vzz_1e21_V_per_m2": -1.6, "asymmetry": 0.6, "Vzz_axis": "along c", "isotope": "17O", "quadrupole_coupling_size_MHz": 0.991, "highest_NQR_line_MHz": 0.28}, "O10": {"Vzz_1e21_V_per_m2": 1.87, "asymmetry": 0.5, "Vzz_axis": "towards a neighbouring Mo", "isotope": "17O", "quadrupole_coupling_size_MHz": 1.16, "highest_NQR_line_MHz": 0.332}, "O11": {"Vzz_1e21_V_per_m2": -1.62, "asymmetry": 0.57, "Vzz_axis": "along c", "isotope": "17O", "quadrupole_coupling_size_MHz": 1.0, "highest_NQR_line_MHz": 0.284}, "O12": {"Vzz_1e21_V_per_m2": 1.84, "asymmetry": 0.67, "Vzz_axis": "towards a neighbouring Mo", "isotope": "17O", "quadrupole_coupling_size_MHz": 1.14, "highest_NQR_line_MHz": 0.318}, "O13": {"Vzz_1e21_V_per_m2": -1.67, "asymmetry": 0.48, "Vzz_axis": "at 13° to its shortest bond (to Ba)", "isotope": "17O", "quadrupole_coupling_size_MHz": 1.04, "highest_NQR_line_MHz": 0.299}, "O14": {"Vzz_1e21_V_per_m2": 1.87, "asymmetry": 0.69, "Vzz_axis": "towards a neighbouring Mo", "isotope": "17O", "quadrupole_coupling_size_MHz": 1.16, "highest_NQR_line_MHz": 0.323}, "O15": {"Vzz_1e21_V_per_m2": 2.35, "asymmetry": 0.52, "Vzz_axis": "towards a neighbouring Mo", "isotope": "17O", "quadrupole_coupling_size_MHz": 1.45, "highest_NQR_line_MHz": 0.416}, "O16": {"Vzz_1e21_V_per_m2": 2.35, "asymmetry": 0.53, "Vzz_axis": "towards a neighbouring Mo", "isotope": "17O", "quadrupole_coupling_size_MHz": 1.46, "highest_NQR_line_MHz": 0.416}, "O17": {"Vzz_1e21_V_per_m2": 1.9, "asymmetry": 0.53, "Vzz_axis": "towards a neighbouring Mo", "isotope": "17O", "quadrupole_coupling_size_MHz": 1.18, "highest_NQR_line_MHz": 0.336}, "O18": {"Vzz_1e21_V_per_m2": -1.68, "asymmetry": 0.18, "Vzz_axis": "at 13° to its shortest bond (to Ba)", "isotope": "17O", "quadrupole_coupling_size_MHz": 1.04, "highest_NQR_line_MHz": 0.31}, "O19": {"Vzz_1e21_V_per_m2": 1.89, "asymmetry": 0.52, "Vzz_axis": "towards a neighbouring Mo", "isotope": "17O", "quadrupole_coupling_size_MHz": 1.17, "highest_NQR_line_MHz": 0.335}, "O20": {"Vzz_1e21_V_per_m2": -1.61, "asymmetry": 0.58, "Vzz_axis": "along c", "isotope": "17O", "quadrupole_coupling_size_MHz": 1.0, "highest_NQR_line_MHz": 0.283}}}, "structure": {"cell": {"a": 4.436, "b": 11.704, "c": 11.982, "alpha": 90, "beta": 90.26, "gamma": 90.21}, "sites": [["Ba", "1a", 0, 0, 0], ["Ba", "1a", 0.0018, 0.0304, 0.3561], ["Ba", "1a", 0.0064, 0.53, 0.2794], ["Ba", "1a", 0.0198, 0.5007, 0.6353], ["Ba", "1a", 0.5083, 0.2306, 0.1346], ["Ba", "1a", 0.5209, 0.7013, 0.8562], ["Ba", "1a", 0.5223, 0.2012, 0.779], ["Ba", "1a", 0.5331, 0.7308, 0.5002], ["Mo", "1a", 0.1089, 0.929, 0.695], ["Mo", "1a", 0.4198, 0.8022, 0.1953], ["Mo", "1a", 0.4245, 0.3026, 0.4403], ["Mo", "1a", 0.9354, 0.4287, 0.9403], ["O", "1a", 0.0115, 0.8873, 0.5569], ["O", "1a", 0.0146, 0.8332, 0.8061], ["O", "1a", 0.0149, 0.1179, 0.1749], ["O", "1a", 0.021, 0.5733, 0.9057], ["O", "1a", 0.0226, 0.0733, 0.7291], ["O", "1a", 0.0281, 0.618, 0.4603], ["O", "1a", 0.0247, 0.8067, 0.1957], ["O", "1a", 0.0287, 0.3331, 0.8292], ["O", "1a", 0.0295, 0.3083, 0.4399], ["O", "1a", 0.0326, 0.3876, 0.0785], ["O", "1a", 0.504, 0.9239, 0.696], ["O", "1a", 0.5073, 0.1579, 0.4064], ["O", "1a", 0.5111, 0.1128, 0.9597], ["O", "1a", 0.508, 0.658, 0.2298], ["O", "1a", 0.5139, 0.8979, 0.3067], ["O", "1a", 0.5174, 0.3976, 0.3284], ["O", "1a", 0.5162, 0.8441, 0.0575], ["O", "1a", 0.5225, 0.6134, 0.6753], ["O", "1a", 0.5251, 0.3447, 0.578], ["O", "1a", 0.5402, 0.4228, 0.9394]], "relaxed_in": "r²SCAN", "starting_structure": "a calculated one from the Alexandria database"}, "ground_state": {"method": "r²SCAN", "program": "dft", "energy_above_hull_meV_per_atom": 77, "magnetic_order": "none"}, "notes_on_the_results": {"notes": ["By Löwdin's projections, O16's p orbital along the axis of Vzz holds 1.55 electrons, and the two across it 1.65 each on average; O2's p orbital along the axis of Vzz holds 1.55 electrons, and the two across it 1.65 each on average; O8's p orbital along the axis of Vzz holds 1.55 electrons, and the two across it 1.65 each on average. These counts move charge from anions to cations, so they compare only between sites with like neighbours, and to about 0.03 electron. In our tests an imbalance of under 0.2 electron followed the gradient poorly.", "Where the asymmetry is near 1, Vzz's sign and axis say little.", "The remaining notes are on the crystal's structure and ground state.", "The crystal lies 77 meV per atom above another structure of this formula, one built by analogy with a form of Ba₂IrO₅, in space group Pna2_1."]}, "run_times": {"this_property": ["r²SCAN single point with electric field gradients (32 atoms, 81 k-points): 49 s on 16 vCPUs (AMD EPYC).", "r²SCAN single point (32 atoms, 81 k-points): 69 s on 16 vCPUs (AMD EPYC).", "Together these used 31 vCPU-minutes."]}}